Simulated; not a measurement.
{"formula": "Ba(NH3)2(BH4)2", "space_group": "Pnc2", "property": "point defect", "of": {"defect": "H vacancy", "site": ["H", "4c", 0.2667, 0.5661, 0.964]}, "method": {"name": "r²SCAN+rVV10 supercell at one k-point, searched from several starting structures in PBEsol, corrected for its size, and set against HSE06's band edges", "program": "VASP 6.6.1, with our DFT code for the band edges and the permittivity, and pydefect 0.10.1 for the correction"}, "notes": ["The remaining notes are on the crystal's structure and ground state.", "The gap in r²SCAN+rVV10 is typically 20 to 30% too narrow, by our tests."], "caution": "Some of these results are doubtful; see the notes after them.", "structure": {"cell": {"a": 6.652, "b": 6.598, "c": 8.256}, "sites": [["Ba", "2a", 0, 0, 0.0142], ["B", "4c", 0.2265, 0.2538, 0.2597], ["N", "4c", 0.3136, 0.6999, 0.0123], ["H", "4c", 0.1187, 0.1458, 0.6699], ["H", "4c", 0.1164, 0.1536, 0.3486], ["H", "4c", 0.2667, 0.5661, 0.964], ["H", "4c", 0.333, 0.1393, 0.1818], ["H", "4c", 0.3293, 0.1305, 0.8404], ["H", "4c", 0.3646, 0.6649, 0.125], ["H", "4c", 0.4387, 0.7596, 0.449]], "relaxed_in": "r²SCAN+rVV10", "starting_structure": "a measured one from the Crystallography Open Database"}, "values": {"stable_charges": null, "transition_levels": null, "formation_energy_with_fermi_level_at_valence_band_top_eV": null, "formation_energy_with_fermi_level_in_mid_gap_eV": null}, "ground_state": {"method": "r²SCAN+rVV10", "program": "our DFT code", "energy_above_hull_meV_per_atom": 2, "magnetic_order": "none"}, "notes_on_the_results": {"notes": ["Charges from +3 to −1 were calculated, in a supercell of 76 atoms whose images lie 9.4 Å apart. There, at one mean-value k-point, away from Γ, VASP relaxed ten defect structures with PBEsol, and then, with r²SCAN+rVV10, the best at each charge that the defect held. A relaxation stops, often at its first step in the second functional, once it is predicted to gain under 4 meV more in the first or 8 meV in the second, and that gain is counted. One that runs out of steps may have up to 50 meV left. The size correction (after Kumagai and Oba) uses a static permittivity of 4.2 to 6.1 by axis. Of two sites it is on the one that is lowest at a charge of +1, by 2.03 eV in PBEsol. Its other charges were started only there, and on another site its levels may differ. Of the seven sites that H has, only three were calculated.", "The band edges are HSE06's, by our DFT code, 7.0 eV apart. Aligned by the mean electrostatic potential, HSE06's valence-band top lies 0.74 eV below r²SCAN+rVV10's, and its conduction-band bottom 0.41 eV above r²SCAN+rVV10's, whose gap is 5.81 eV with the supercell's settings. Unless it is said below, a deep level stays put while those edges move, so its depth changes by that edge's shift.", "The defect's levels aren't settled, since at a charge of +3 a run didn't finish or didn't settle, and at a charge of −1 the whole cell rearranged. Started from the same rearrangement, the perfect supercell gains nothing that matters in PBEsol, so the rearrangement is the defect's own, and reaches too far for this cell.", "The study goes on without counting those runs of the defect, so none of the numbers below is settled. That leaves no calculated state at a charge of +3 and −1, though one there may be stable. It may lie far lower, so any formation energy below may be far too high, and any charge beyond those that were calculated is a guess. As the Fermi level rises through the gap, the defect's charge goes from +1 to 0. (+1/0) lies 5.54 eV above the valence-band top and 1.42 eV below the conduction-band bottom.", "At a charge of +1, one H atom nearby moves 1.8 Å, to lie between two empty sites, and then has 1 N at 1.02 Å, while 3 other H atoms move 1.3 to 1.7 Å. At a charge of 0, with one unpaired electron and 57% of the atoms' spin on one N and one Ba, one H atom nearby moves 1.9 Å, into the empty site (so that the vacancy is then on that atom's site), and then has 1 N at 1.09 Å, while 3 other H atoms move 1.4 to 1.8 Å.", "Formation energy, not settled: 0.42 eV with the Fermi level in mid-gap (−3.06 eV at the valence-band top and 2.48 eV at the conduction-band bottom), with a chemical potential, counted from the element at 0 K, of −0.05 eV for H, in equilibrium with solid NH₃ from the Materials Project, solid Ba(NH₃)(BH₄)₂, solid BN from the Materials Project and solid Ba₂H₃(BH₄) from our own calculations. By these energies the crystal can't form from H₂ and N₂ at 1000 K and 1 bar (−0.71 eV for H and −1.03 eV for N), so, of the growths that its competing phases allow, the one that needs the least of those gases is taken, whether or not it is the best. Where the energy is below zero, the defect would form until it had moved the Fermi level. These energies put the crystal 2 meV per atom above its competing phases of other formulas, which is within the functional's error, so it is taken as level with them, which narrows the chemical potentials' range or fixes them.", "At a charge of 0 the defect can capture a hole from the valence-band top, which frees 5.54 eV. Its luminescence isn't settled, since its levels aren't, so these numbers are only for information. The atoms then move, by 6.9 amu^½ Å in mass-weighted distance, and give 1.08 eV to phonons, so the emission peaks at 4.46 eV. Of that relaxation, 0.46 eV is the correction for the cell's size, mostly for the ions' polarisation beyond it. The motion and its forces are only those within the cell. By the forces that set off that motion, the phonons' mean energy is 148 meV, and so the Huang–Rhys factor is 7.3. That makes the band 0.94 eV wide at half its height in the cold, and 0.94 eV at 300 K. The two states' parabolas cross 4.6 eV up, which is the classical barrier to capture without light. Any error in HSE06's gap passes into these energies.", "At a charge of +3 and −1 at least one starting structure didn't settle, or rearranged the whole cell, and is left out. It didn't settle on every site, so a lower one may have been missed.", "These further numbers aren't settled. A state at a charge of −1 isn't counted, since the whole cell rearranged. If it is counted, then by r²SCAN+rVV10's own states, at +1, 0 and −1, (+1/−1) lies 2.46 eV below the conduction-band bottom.", "At a charge of 0 the vacancy has moved from the site that is named to a neighbouring one, which may be of another kind. Only the nearest neighbours are listed, so longer bonds may be left out.", "The remaining notes are on the crystal's structure and ground state.", "Its volume ends 9% smaller than in the measured structure from which it began. The calculation leaves out thermal and zero-point expansion."], "on_the_method": {"known_error": "This sort of defect wasn't checked systematically, but donors' levels deeper than 0.1 eV were 0.4 eV from measured ones on average, and anion vacancies' 0.6 eV; formation energies were 0.5 eV off for Schottky and Frenkel pairs, nearly all in halides, and a like calculation of neutral oxygen vacancies was 0.8 eV off."}}, "run_times": {"this_property": ["Our DFT code, r²SCAN single point (38 atoms, 36 k-points): 16 s on 4 vCPUs (AMD EPYC).", "Our DFT code, r²SCAN single point (38 atoms, 96 k-points): 12 s on 16 vCPUs (AMD EPYC).", "Our DFT code, r²SCAN single point with band energies (38 atoms, 36 k-points, bands at 66 k-points): 17 s on 16 vCPUs (AMD EPYC).", "Our DFT code, r²SCAN single point with band energies (38 atoms, 36 k-points, bands at 5 k-points): 19 s on 4 vCPUs (AMD EPYC).", "Our DFT code, HSE06 single point (38 atoms, 3×3×3 k-mesh): 53 s on 16 vCPUs (AMD EPYC).", "Our DFT code, r²SCAN single point with band energies (38 atoms, 54 k-points, bands at 4 k-points): 9 s on 16 vCPUs (AMD EPYC).", "Our DFT code, r²SCAN DFPT Γ-point phonons, permittivity and Born charges with their ground state (38 atoms, 36 k-points, further k-points of its own for the field's response): 61 s on 16 vCPUs (AMD EPYC).", "pydefect, finite-size charge corrections, 12 runs: 2 to 3 s each on 4 vCPUs (AMD EPYC), summing to 32 s.", "Its runs, timed or not, include those on the perfect crystal, and any on an element, but not those behind its hull of competing phases."]}}